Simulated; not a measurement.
{"formula": "BaSr2Pt7B2", "space_group": "R-3m", "property": "orbital make-up of the electronic states", "method": {"name": "r²SCAN, with Löwdin's projections of the states", "program": "our DFT code", "known_error": "In our tests on 61 crystals, our DFT code and VASP agreed within 0.05 eV on a centre and 1 point on a share nine times in ten, but another choice of orbitals often changes a share by 10 to 60% of itself, and typically moves a centre by 0.1 eV, or by 0.3 for an early metal's d and 0.7 for a metal's p."}, "notes": ["Our DFT code projects the states on free atoms' orbitals, made orthogonal by Löwdin's method, and our own script averages over energy, so counts and shares are approximate.", "A shell's centre is the mean energy of the middle 80% of its filled states, over all its element's atoms, and its marks are the means around their 10% and 90% points. Its count includes its share of the bonds, so a formally empty shell has one too.", "Energies are from the Fermi level, and states are counted down to −12 eV, or −17 for Ba 5p and B 2p. A shell may have gaps between its marks, so its centre is a mean and needn't be a level. Weight in a distant band can pull a mark far out, and the centre too.", "Densities of states are of both spins, and are converged to about 5%, except beside narrow peaks and in dips. Those at the Fermi level are averaged over about 0.1 eV, so beside a steep edge they take in its tail.", "The rest of the states lies in shells that aren't named, such as most elements' outer s, or in no orbital, as between the atoms. Most metals' empty p shells aren't projected on, so their neighbours' counts and shares take in part of that weight.", "The empty d shells of Ba and Sr are projected on for the shares, and not for the counts.", "The d shells of Ba and Sr are wide enough to take in part of the neighbours' states, so their weight at the Fermi level can be too high.", "These states are calculated without spin–orbit coupling, which would split Ba 5p and Pt 5d."], "structure": {"cell": {"a": 5.66, "c": 23.115}, "sites": [["Ba", "3a", 0, 0, 0], ["Sr", "6c", 0, 0, 0.1448], ["Pt", "3b", 0, 0, 0.5], ["Pt", "18h", 0.1645, 0.8355, 0.3983], ["B", "6c", 0, 0, 0.3298]], "relaxed_in": "r²SCAN", "starting_structure": "a calculated one from the Open Quantum Materials Database"}, "values": {"filled_shells": {"Ba 5p": {"electrons_per_atom": 5.9, "centre_eV": -13.42, "lower_mark_eV": -13.6, "upper_mark_eV": -10.0}, "Pt 5d": {"electrons_per_atom": 9.1, "centre_eV": -3.53, "lower_mark_eV": -5.9, "upper_mark_eV": -1.6}, "B 2p": {"electrons_per_atom": 2.6, "centre_eV": -5.13, "lower_mark_eV": -7.7, "upper_mark_eV": -1.0}}, "states_at_the_fermi_level_per_eV_per_atom": 0.21, "mean_states_per_eV_per_atom_in_ranges_from_the_fermi_level": {"−1.5 to 0 eV": 0.42, "−0.3 to 0 eV": 0.18, "0 to 0.3 eV": 0.27, "0 to 1.5 eV": 0.36}, "shares_at_the_fermi_level_percent": {"Pt 5d": 35, "B 2p": 18, "Sr 4d": 16, "Ba 5d": 6, "the rest": 25}, "states_at_the_fermi_level_per_eV_per_atom_of_its_element": {"Ba 5d": 0.15, "Sr 4d": 0.21, "Pt 5d": 0.13, "B 2p": 0.22}}, "ground_state": {"method": "r²SCAN", "program": "our DFT code", "energy_above_hull_meV_per_atom": 46, "magnetic_order": "none"}, "notes_on_the_results": {"notes": ["Within 1.5 eV of the Fermi level the density of states, per eV and atom and averaged over about 0.1 eV, is highest (0.69) at −1.40 eV. Within 1.5 eV of the Fermi level it is lowest (0.17) at −0.15 eV."]}, "run_times": {"this_property": ["Our DFT code, r²SCAN single point with density of states, 2 runs (12 atoms, 8×8×8 k-mesh, 14×14×14 k-mesh for the density of states): 38 s each on 16 vCPUs (AMD EPYC).", "Of these, the runs added for the analysis of the shells (methods run: r²SCAN) used 10 vCPU-minutes.", "Of these, the runs added for the analysis of the Fermi level (methods run: r²SCAN) used 10 vCPU-minutes.", "A calculation may also rest on runs that weren't added for it."]}}